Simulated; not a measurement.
{"formula": "BN", "space_group": "P6_3/mmc", "property": "thermal expansion", "method": {"name": "the quasi-harmonic approximation to first order (Grüneisen's relation), by finite displacements in r²SCAN+rVV10", "program": "The DFT code for the forces and stresses, with our own scripts for the phonons and their sums", "known_error": "In our test of r²SCAN+rVV10 on four simple layered crystals, none of them a halide, a metal or a magnet, the mean coefficient was up to 15% from the measured one, and an axis's up to a third."}, "notes": ["The phonons are frozen waves at the 14 distinct wavevectors of a superlattice 13.1 Å across, in supercells of up to 24 atoms, with the crystal pulled and pushed by up to 0.8%. The modes that bend and part the layers lie in a small part of the zone, so our own scripts interpolate the force constants to a dense mesh, leaving out the long-range field of any polar mode.", "The modes and the stiffness are kept as at 0 K, so above 300 K a real crystal's coefficient usually rises further than these do.", "The listed modes are at the volume of 0 K, and their Grüneisen parameters are for pressure from all sides. A single mode's is less sure than a group's, above all at a low frequency.", "Left out are defects, melting and other changes of phase, and any anharmonicity beyond the modes' shift with strain.", "A mean coefficient is over the directions, and at one temperature unless a range is named. The bulk moduli are Reuss's bound. Those at 0 and 300 K are the static lattice's at those temperatures' volumes, so they have only the softening that comes from swelling. The modes are grouped by frequency, and their Grüneisen parameters are weighted by heat capacity. Those, the thermal pressures and any compliances are at the volume of 0 K with zero-point motion, and the mean coefficient is the thermal pressure over three times the modulus there.", "Wavevectors q are in the reciprocal axes of the conventional cell.", "The remaining notes are on the crystal's structure and ground state.", "The gap in r²SCAN+rVV10 is typically 20 to 30% too narrow, by our tests."], "caution": "Some of these results are doubtful; see the notes after them.", "values": {"mean_linear_expansion_at_300_K_1e-6_per_K": 9.3, "expansion_by_axis_at_300_K_1e-6_per_K": {"a": -2.5, "b": -2.5, "c": 33}, "thermal_pressure_by_axis_at_300_K_MPa_per_K": {"a": -2.8, "b": -2.8, "c": 1.2}, "compliances_at_0_K_per_TPa": {"S11 + S12": 0.91, "S13": -0.02, "S33": 27.8}, "mean_linear_expansion_by_temperature_1e-6_per_K": {"100 K": 6.5, "200 K": 8.7, "300 K": 9.3, "400 K": 9.7, "500 K": 10.0, "700 K": null, "1000 K": null, "1300 K": null}, "mean_linear_expansion_from_300_to_1000_K_1e-6_per_K": null, "fully_quasi_harmonic_expansion_at_300_K_1e-6_per_K": null, "mean_gruneisen_parameter_at_300_K": 0.52, "mean_frequency_by_third_of_the_modes_cm-1": {"lowest": 356, "middle": 814, "highest": 1334}, "gruneisen_parameter_by_third_of_the_modes": {"lowest": 0.8, "middle": -0.1, "highest": 0.1}, "part_of_mean_expansion_by_third_of_the_modes_1e-6_per_K": {"lowest": 9.4, "middle": -0.2, "highest": 0.1}, "thermal_pressure_at_300_K_MPa_per_K": 0.94, "zero_point_swelling_percent_of_volume": 0.79, "volume_at_300_K_Å3_per_atom": 8.96, "density_at_300_K_g_per_cm3": 2.3, "static_bulk_modulus_GPa": 35, "bulk_modulus_at_0_K_GPa": 34, "bulk_modulus_at_300_K_GPa": 31, "heat_capacity_at_constant_pressure_at_300_K_J_per_K_mol_atoms": 9.9, "specific_heat_at_300_K_J_per_g_K": 0.794, "calculated_wavevectors": [{"at": "Γ", "modes_as_cm-1_and_gruneisen_parameter": [[52, 4.6], [52, 4.6], [130, 5.8], [759, -0.36], [820, -0.01], [1355, 0.11], [1355, 0.11], [1356, 0.12], [1356, 0.12]]}, {"at": "A", "modes_as_cm-1_and_gruneisen_parameter": [[37, 4.6], [37, 4.6], [37, 4.6], [37, 4.6], [92, 5.9], [92, 5.9], [825, 0.02], [825, 0.02], [1355, 0.12], [1355, 0.12], [1355, 0.12], [1355, 0.12]]}, {"at": "q = (1/6, 0, 0)", "modes_as_cm-1_and_gruneisen_parameter": [[73, 1.1], [139, 4.6], [298, 0.01], [303, 0.15], [492, 0.09], [495, 0.13], [740, -0.34], [796, -0.01], [1325, 0.12], [1326, 0.12], [1457, -0.01], [1574, 0.13]]}, {"at": "q = (1/6, 0, 1/2)", "modes_as_cm-1_and_gruneisen_parameter": [[111, 4.0], [111, 4.0], [301, 0.09], [301, 0.09], [493, 0.1], [493, 0.1], [776, -0.1], [776, -0.1], [1326, 0.12], [1326, 0.12], [1500, 0.03], [1500, 0.03]]}, {"at": "q = (1/3, 0, 0)", "modes_as_cm-1_and_gruneisen_parameter": [[216, 0.42], [228, 1.13], [495, -0.01], [498, 0.05], [680, -0.31], [722, -0.02], [909, 0.07], [912, 0.1], [1272, 0.12], [1274, 0.13], [1423, 0.03], [1462, 0.13]]}, {"at": "q = (1/3, 0, 1/2)", "modes_as_cm-1_and_gruneisen_parameter": [[223, 0.82], [223, 0.82], [497, 0.02], [497, 0.02], [702, -0.14], [702, -0.14], [911, 0.09], [911, 0.09], [1273, 0.13], [1273, 0.13], [1442, 0.08], [1442, 0.08]]}, {"at": "M", "modes_as_cm-1_and_gruneisen_parameter": [[322, 0.23], [324, 0.4], [560, -0.02], [563, 0.03], [625, -0.26], [645, -0.09], [1165, 0.07], [1166, 0.08], [1249, 0.13], [1250, 0.14], [1297, 0.07], [1307, 0.12]]}, {"at": "L", "modes_as_cm-1_and_gruneisen_parameter": [[324, 0.34], [324, 0.34], [561, 0.01], [561, 0.01], [635, -0.16], [635, -0.16], [1166, 0.08], [1166, 0.08], [1250, 0.14], [1250, 0.14], [1302, 0.1], [1302, 0.1]]}, {"at": "q = (1/6, 1/6, 0)", "modes_as_cm-1_and_gruneisen_parameter": [[169, 0.6], [191, 1.88], [531, 0.02], [535, 0.08], [699, -0.32], [746, -0.02], [763, 0.11], [764, 0.08], [1287, 0.12], [1288, 0.14], [1441, 0.02], [1493, 0.13]]}, {"at": "q = (1/6, 1/6, 1/2)", "modes_as_cm-1_and_gruneisen_parameter": [[181, 1.34], [181, 1.34], [533, 0.05], [533, 0.05], [724, -0.14], [724, -0.14], [765, 0.1], [765, 0.1], [1288, 0.13], [1288, 0.13], [1465, 0.07], [1465, 0.07]]}, {"at": "q = (1/3, 1/6, 0)", "modes_as_cm-1_and_gruneisen_parameter": [[296, 0.35], [298, 0.44], [628, -0.28], [655, -0.06], [692, 0.01], [696, 0.05], [1038, 0.06], [1043, 0.1], [1259, 0.13], [1262, 0.15], [1312, 0.06], [1331, 0.12]]}, {"at": "q = (1/3, 1/6, 1/2)", "modes_as_cm-1_and_gruneisen_parameter": [[298, 0.41], [298, 0.41], [642, -0.16], [642, -0.16], [694, 0.03], [694, 0.03], [1040, 0.08], [1040, 0.08], [1260, 0.14], [1260, 0.14], [1322, 0.1], [1322, 0.1]]}, {"at": "K", "modes_as_cm-1_and_gruneisen_parameter": [[331, 0.31], [331, 0.31], [601, -0.17], [601, -0.17], [886, 0.01], [891, 0.04], [1065, 0.08], [1065, 0.08], [1185, 0.11], [1185, 0.11], [1268, 0.14], [1273, 0.18]]}, {"at": "H", "modes_as_cm-1_and_gruneisen_parameter": [[332, 0.34], [332, 0.34], [601, -0.17], [601, -0.17], [888, 0.03], [888, 0.03], [1065, 0.08], [1065, 0.08], [1185, 0.11], [1185, 0.11], [1271, 0.16], [1271, 0.16]]}]}, "measured": ["The measured bulk modulus is 27.4 GPa, at room temperature, by X-ray diffraction under pressure, on a powder (Muhammad et al., arXiv:2307.07533, 2023).", "The measured heat capacity is 9.85 J/(K·mol of atoms), at 298.15 K (quoted by the CRC Handbook of Chemistry and Physics, 2000).", "The measured linear thermal expansion is 42.3 × 10⁻⁶/K, along c, from 298 to 1,280 K, by x-ray diffraction, on a powder (Muhammad et al., arXiv:2307.07533, 2023). Expansion usually quickens as a crystal warms, so a value that takes in higher temperatures tends to lie above the one at 300 K.", "The measured linear thermal expansion is −2.75 × 10⁻⁶/K, in the basal plane, at 300 K (quoted by Adachi, Properties of Semiconductor Alloys, 2009).", "Measured: bulk modulus 36.7 GPa (h-BN).", "Measured: bulk modulus 36.5 GPa (hexagonal (graphite-like), 300 K).", "Measured: bulk modulus 36.5 GPa (hexagonal).", "Measured: density 2.25 g/cm³ (graphite-like, crystal specific gravity).", "Measured: density 2.29 g/cm³ (hexagonal).", "Measured: heat capacity 19.4 J/(mol K) (hexagonal, ceramic, 298 K).", "Measured: heat capacity 19.7 J/(mol K) (hexagonal, 298 K).", "Measured: heat capacity 20.2 J/(mol K) (hexagonal, ceramic, 298 K, commercial hot-pressed grade, >99% BN, 19% porosity).", "Measured: linear thermal expansion coefficient 2.7 10⁻⁶/K (α (hexagonal), ceramic).", "Measured: linear thermal expansion coefficient -2.8 10⁻⁶/K (hexagonal, graphite-like, in the basal plane, 293 K).", "Measured: linear thermal expansion coefficient 40.5 10⁻⁶/K (h-BN, along c, 298 K).", "Measured: linear thermal expansion coefficient 4.4 10⁻⁶/K (h-BN, ceramic, 293 to 1273 K, hot isostatically pressed, 0.1 mass% B2O3, density 2.2 g/cm3).", "Measured: linear thermal expansion coefficient -2.72 10⁻⁶/K (hexagonal layered (h-BN), in the basal plane, 300 K, synchrotron x-ray diffraction).", "Measured: linear thermal expansion coefficient 38 10⁻⁶/K (hexagonal layered (h-BN), along c, 300 K, synchrotron x-ray diffraction).", "Measured: linear thermal expansion coefficient 3.2 10⁻⁶/K (graphite-like, ceramic).", "Measured: linear thermal expansion coefficient 40.5 10⁻⁶/K (hexagonal, along c).", "Measured: volume 9.04 Å³/atom (diffraction)."], "structure": {"cell": {"a": 2.501, "c": 6.526}, "sites": [["B", "2c", "1/3", "2/3", 0.25], ["N", "2d", "1/3", "2/3", 0.75]], "relaxed_in": "r²SCAN+rVV10", "starting_structure": "a measured one from the Crystallography Open Database"}, "ground_state": {"method": "r²SCAN+rVV10", "program": "dft", "energy_above_hull_meV_per_atom": 0, "magnetic_order": "none"}, "notes_on_the_results": {"notes": ["As a check, a set that samples the zone more coarsely (the 8 distinct wavevectors of a superlattice 10.0 Å across, in supercells of up to 16 atoms) gives a mean coefficient of 9.6 × 10⁻⁶/K and a mean Grüneisen parameter of 0.53. Along an axis the two sets' coefficients differ by up to 1.3 × 10⁻⁶/K.", "By 700 K its length along an axis has changed by over 1.7%, beyond which this first-order theory isn't trusted. At face value, and if the crystal stays solid, its mean coefficients in 10⁻⁶/K are 10.4 at 700 K, 10.8 at 1000 K, 11.0 at 1300 K and an average of 10.2 from 300 to 1000 K, none of which is counted as a result.", "The full quasi-harmonic approximation, which lets the crystal soften as it swells, gives 11.3 × 10⁻⁶/K, which differs by over 15%, and so isn't counted as a result. In our test on alkali halides it was 30 to 60% above measurement in PBEsol, and 10 to 25% in r²SCAN, while the first-order value was within 10% in both. Here the full approximation takes each frequency as a straight line in the strain. In our test on seven cubic crystals, a fifth to a third of its rise over the first-order value came from that simplification.", "In the coarser set of wavevectors, the Grüneisen parameters of the groups of modes differ by up to 0.03, and their mean frequencies by up to 1%.", "Modes with a negative Grüneisen parameter cancel 5% of what the rest adds to the mean coefficient. In the coarser set that share is 5%.", "In DFT the crystal has no imaginary mode at the wavevectors that were calculated for these numbers, at the volume that it has at rest. It is stable throughout the zone in the learned potentials PET-OMAD and PET-MAD, on structures that the potentials relaxed and DFT didn't.", "A separate calculation of its harmonic spectrum, by frozen waves, found no imaginary mode at its own wavevectors."]}, "run_times": {"this_property": ["The learned potential PET-OMAD, relaxation, and quasi-harmonic phonons in supercells (4-atom unit cell): 35 s on 4 vCPUs (AMD EPYC).", "The learned potential PET-MAD, relaxation, and quasi-harmonic phonons in supercells (4-atom unit cell): 41 s on 4 vCPUs (AMD EPYC).", "The learned potential PET-OMat, relaxation (4 atoms): 8 s on 4 vCPUs (AMD EPYC).", "r²SCAN+rVV10 single point, 114 runs: from 2 s (4 atoms, 720 k-points) to 45 s (16 atoms, 81 k-points) on 4 vCPUs (Intel Xeon), summing to 20 min.", "r²SCAN+rVV10 single point, 76 runs (24 atoms): from 4 s to 20 s (both of those: 48 k-points) on 16 vCPUs (Intel Xeon), summing to 9.3 min.", "Together these used 3.9 vCPU-hours."]}}